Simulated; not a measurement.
{"formula": "Hf3Ge2", "space_group": "P4/mbm", "property": "relaxed structure and ground state", "method": {"name": "revPBE+D3", "program": "dft", "in_general": "The crystal is relaxed with density functional theory in a plane-wave PAW code, using revPBE+D3, with spin. That is revPBE, a GGA functional, with the D3(BJ) correction for dispersion forces. DFT starts from a learned potential's guess (PET-MAD or PET-OMat) where that lies near the starting structure, and from the starting structure too where the guess goes far. A few collinear magnetic orders are tried wherever a moment survives, and the relaxation keeps the starting symmetry unless such an order lowers it. All this is at 0 K, for perfectly ordered crystals, without zero-point energy, spin–orbit coupling or a Hubbard U."}, "structure": {"cell": {"a": 7.077, "c": 3.65}, "sites": [["Hf", "2a", 0, 0, 0], ["Hf", "4h", 0.1708, 0.6708, 0.5], ["Ge", "4g", 0.37, 0.87, 0]], "relaxed_in": "revPBE+D3", "starting_structure": "a calculated one from the Materials Project", "before_relaxation": {"space_group": "P4/mbm", "cell": {"a": 7.1, "c": 3.701}, "sites": [["Hf", "2a", 0, 0, 0], ["Hf", "4h", 0.17, 0.67, 0.5], ["Ge", "4g", 0.3695, 0.8695, 0]]}}, "values": {"volume_Å3_per_atom": 18.28, "density_g_per_cm3": 12.36, "formation_energy_eV_per_atom": -0.805, "band_gap_eV": 0.0, "magnetic_order": "none"}, "notes_on_the_results": {"notes": ["Relaxed Hf₃Ge₂: space group P4/mbm, 10 atoms in the primitive cell, 18.28 Å³ per atom, 12.36 g/cm³", "Neighbours: Hf1 has 4 Ge at 2.78 Å and 10 Hf (8 at 3.20 and 2 at 3.65 Å). Hf2 has 6 Ge (2 at 2.70 and 4 at 2.82 Å) and 5 Hf (4 at 3.20 and 1 at 3.42 Å). Ge has 1 Ge at 2.60 Å and 8 Hf (2 at 2.70, 2 at 2.78 and 4 at 2.82 Å).", "Formation energy: −0.805 eV per atom, from hcp Hf (space group P6_3/mmc) and Ge (space group Fd-3m).", "Magnetism: no moments. No lower state came from starting with parallel or opposed spins. The first, coarse run had moments, which died in the relaxation.", "Band gap (revPBE+D3): none, so it is a metal. The density of states at the Fermi level, averaged over about 0.1 eV, is 0.68 per eV per atom."]}, "run_times": {"this_calculation": ["revPBE+D3 single point, 11 runs: from 6 s (10 atoms, 192 k-points, light settings) to 48 s (20 atoms, 96 k-points, spin-polarised, light settings) on 4 vCPUs (AMD EPYC), summing to 3.5 min.", "revPBE+D3 single point (20 atoms, 96 k-points, spin-polarised, light settings): 10 s on 16 vCPUs (AMD EPYC).", "revPBE+D3 relaxation, 3 runs (10 atoms): from 7 s (192 k-points, spin-polarised, 6 steps) to 9 s (450 k-points, 4 steps) on 16 vCPUs (AMD EPYC), summing to 24 s.", "revPBE+D3 single point with band energies (10 atoms, 224 k-points, bands at 138 k-points): 28 s on 4 vCPUs (AMD EPYC).", "s-dftd3, D3 dispersion energies at several volumes (10 atoms): 1 s on 4 vCPUs (Intel Xeon).", "Together these used 25 vCPU-minutes."]}}